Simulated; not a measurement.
{"reaction": "GeHF3 → GeF3 + H", "what": "Loss of H from trifluorogermane as a radical, in the gas", "about": "Each species is calculated as one uncharged molecule in vacuum, in its lowest form found, whatever its form in a real solid, liquid or vapour. Molecules are chosen to fill series, and some have never been made.", "series": ["Loss of H from MHF3 as a radical, in the gas", "Loss of X from GeF3X as a radical, in the gas", "Loss of H from GeHZ3 as a radical, in the gas", "Loss of H from GeHₙF₄₋ₙ as a radical, in the gas"], "method": {"program": "The DFT code, in Gaussian basis sets, with all electrons and scalar relativity (X2C).", "structures": "Shapes, conformers and spins were searched with the learned potential OrbMol-v2. The lowest few of each spin were then relaxed in PBE0-D3(BJ), which also gave the harmonic vibrations. That used x2c-TZVPPall on C and H, and the energies' basis on other atoms.", "energies": "Single points on those structures, each with a search for lower electronic states, in x2c-TZVPPall (quadruple zeta from K on) with added diffuse functions, and with no counterpoise correction. Open shells are unrestricted, and so is a singlet where that lowers it. Each species has the spin that is lowest in ωB97M-V, which is the main method. ωB97M(2) is a double hybrid.", "CCSD(T)": "On restricted Hartree–Fock orbitals, in x2c-TZVPPall, plus MP2's change on going to x2c-QZVPPall with added diffuse functions. Hf to Hg instead have cc-pwCVTZ-PP and cc-pwCVQZ-PP, with core potentials. The valence is correlated, with any shells just under it, and the rest is frozen. It isn't extrapolated to a complete basis.", "thermal_terms": "An ideal gas at 1 bar, of rigid rotors with PBE0-D3(BJ)'s unscaled harmonic vibrations. The entropy of modes under about 100 cm⁻¹ is damped by Grimme's formula. Only one conformer counts, so entropies and free energies of floppy molecules are rough. All the methods share these terms, and the spin–orbit shift.", "charges_and_bond_orders": "Intrinsic charges and spin populations come from the DFT code's own form of intrinsic atomic orbitals, and bond orders are Wiberg–Mayer indices in similar orbitals.", "spin_orbit_coupling": "Only degenerate radicals' first-order lowering is counted, from their PBE0 orbitals, or for a free atom from the DFT code's built-in PBE atom."}, "check_against_measurements": "On 36 measured main-group bond enthalpies (nearly all to H, halogens or alkyls, and none of them to Ga or In), ωB97M-V is off by a mean of 10 kJ/mol (3.1%), and passes the marks that were set beforehand. Its changes between like molecules are 18% off, and 40 of the 40 clear ones have the right sign. The other methods' mean errors are PBE0-D3(BJ) 4.7% on 39, r²SCAN-D4 5.4% on 39, ωB97M(2) 3.3%, CCSD(T) 3.3% on 38. Cases that the two ωB97M functionals were probably fitted to don't count for those.", "check_of_the_search": "Of 139 random reactions that were searched again, with 2.5 times the effort and other random starts, 0 of 263 species and 2 of 32 saddles came out over 4 kJ/mol lower. The largest fall in a barrier was 41 kJ/mol (13%). The reaction enthalpies moved by a mean of 0.1 kJ/mol (0.04%). That leaves out 1 whose repeat hadn't ended.", "products_less_reactants": {"enthalpy_at_298_K_kJ_per_mol": {"ωB97M-V": 353.2, "PBE0-D3(BJ)": 343.8, "r²SCAN-D4": 343.3, "ωB97M(2)": 359.7, "CCSD(T)": 369.8}, "agreement": "The 5 values agree on its sign. They span 27 kJ/mol, or 8% of ωB97M-V's.", "its_parts_kJ_per_mol": {"ωB97M-V electronic energy": 370.3, "spin–orbit shift": 0.0, "PBE0-D3(BJ) zero-point energy": -23.0, "heating to 298 K": 5.9}, "PBE0-D3(BJ)_entropy_at_298_K_J_per_mol_K": 120, "ωB97M-V_Gibbs_energy_at_1_bar_kJ_per_mol": {"298 K": 317, "500 K": 292, "700 K": 267}, "D3(BJ)_dispersion's_part_of_PBE0's_value_kJ_per_mol": 1.1}, "the_broken_bond_in_PBE0-D3(BJ)": {"ligand": "H", "distances_Å": {"Ge–H": 1.507}, "bond_order": 0.88, "relaxed_force_constant_N_per_m": 300, "ligand's_intrinsic_charge_e": -0.1, "ligand's_Bader_charge_e": -0.26, "electronic_energy_to_part_the_unrelaxed_fragments_kJ_per_mol": 361, "their_relaxation_afterwards_kJ_per_mol": {"the rest": -1, "the ligand": 0}}, "ceilings_on_the_rate": {"method": "A rough ceiling, as no path was searched: the equilibrium constant, times the rate at which the two products would rejoin if every collision of hard spheres 5 Å across did so, and at most kT/h. A barrier to rejoining, a change of spin or the need to line up makes the real rate lower, perhaps by powers of ten. It's the forward rate alone, in the high-pressure limit, so a small molecule at a reactor's pressure can be far slower, and a surface far faster. The rates aren't checked against measurements, and an error of 10 kJ/mol changes one 8-fold at 300 °C. The methods share their entropies, whose error can be tenfold too, and isn't in the spread.", "200 °C": {"log10_of_the_rate_per_s": {"ωB97M-V": -22.1, "PBE0-D3(BJ)": -21.0, "r²SCAN-D4": -21.0, "ωB97M(2)": -22.8, "CCSD(T)": -23.9}, "spread_across_methods_in_powers_of_ten": 2.9, "in_ωB97M-V": {"set_by": "the products' parting", "ΔH_kJ_per_mol": 355, "log10_of_the_prefactor_of_exp(−ΔH/RT)_per_s": 17.2}}, "300 °C": {"log10_of_the_rate_per_s": {"ωB97M-V": -15.3, "PBE0-D3(BJ)": -14.4, "r²SCAN-D4": -14.4, "ωB97M(2)": -15.9, "CCSD(T)": -16.8}, "spread_across_methods_in_powers_of_ten": 2.4, "in_ωB97M-V": {"set_by": "the products' parting", "ΔH_kJ_per_mol": 356, "log10_of_the_prefactor_of_exp(−ΔH/RT)_per_s": 17.2}}, "400 °C": {"log10_of_the_rate_per_s": {"ωB97M-V": -10.5, "PBE0-D3(BJ)": -9.7, "r²SCAN-D4": -9.7, "ωB97M(2)": -11.0, "CCSD(T)": -11.8}, "spread_across_methods_in_powers_of_ten": 2.1, "in_ωB97M-V": {"set_by": "the products' parting", "ΔH_kJ_per_mol": 357, "log10_of_the_prefactor_of_exp(−ΔH/RT)_per_s": 17.2}}}, "species": [{"species": "GeHF3", "name": "trifluorogermane", "formula": "HF3Ge", "spin": "singlet", "starts_relaxed": {"by the learned potential": 16, "by DFT, until clearly higher": 3}, "in_PBE0-D3(BJ)": {"bonds_to_the_centre": [{"ligand": "H", "count": 1, "distances_Å": {"Ge–H": 1.507}, "bond_order": 0.88, "relaxed_force_constant_N_per_m": 300, "ligand's_intrinsic_charge_e": -0.1}, {"ligand": "F", "count": 3, "distances_Å": {"Ge–F": 1.702}, "bond_order": 0.7, "relaxed_force_constant_N_per_m": 498, "ligand's_intrinsic_charge_e": -0.53}], "angles_degrees": {"F–Ge–F": [106], "F–Ge–H": [112, 113]}, "centre's_charge_e": {"intrinsic": 1.69, "Bader": 2.37}, "dipole_moment_D": 2.54, "highest_filled_level_eV": -11.4, "orbital_gap_eV": 10.54, "zero_point_energy_kJ_per_mol": 39.8, "entropy_at_298_K_J_per_mol_K": 295, "strongest_harmonic_infrared_bands_[cm⁻¹,km/mol]": [[281, 48], [699, 144], [736, 41], [760, 164], [2263, 22]], "atoms_Å": "Ge 0.000 0.000 0.000; H 0.379 -1.459 -0.034; F 0.014 0.712 -1.546; F 1.055 0.927 0.962; F -1.563 0.253 0.626"}}, {"species": "GeF3", "name": "germanium trifluoride", "formula": "F3Ge", "spin": "doublet", "⟨S²⟩_in_ωB97M-V": 0.753, "starts_relaxed": {"by the learned potential": 16, "by DFT, until clearly higher": 3}, "in_PBE0-D3(BJ)": {"bonds_to_the_centre": [{"ligand": "F", "count": 3, "distances_Å": {"Ge–F": 1.717}, "bond_order": 0.75, "relaxed_force_constant_N_per_m": 444, "ligand's_intrinsic_charge_e": -0.51}], "angles_degrees": {"F–Ge–F": [107]}, "centre's_charge_e": {"intrinsic": 1.53, "Bader": 2.05}, "centre's_intrinsic_spin_population": 0.71, "dipole_moment_D": 2.11, "highest_filled_level_eV": -8.82, "orbital_gap_eV": 3.75, "zero_point_energy_kJ_per_mol": 16.8, "entropy_at_298_K_J_per_mol_K": 300, "strongest_harmonic_infrared_bands_[cm⁻¹,km/mol]": [[208, 19], [261, 34], [690, 32], [719, 237]], "atoms_Å": "Ge 0.000 0.000 0.000; F -0.896 -1.464 -0.061; F -1.144 1.279 -0.061; F 0.727 0.066 1.554"}}, {"species": "H", "name": "hydrogen atom", "formula": "H", "smiles": "[H]", "spin": "doublet", "⟨S²⟩_in_ωB97M-V": 0.75}], "run_times": ["search over shapes, conformers and spins, with the learned potential OrbMol-v2, 2 runs (4 to 5 atoms): 14 to 17 s each on 4 vCPUs (AMD EPYC).", "PBE0-D3(BJ) relaxations and vibrations, in the DFT code, 3 runs (1 to 5 atoms): 4 to 157 s each on 4 vCPUs (AMD EPYC, Intel Xeon).", "single points in four functionals, with PBE0's charges and bond orders, in the DFT code, 3 runs (1 to 5 atoms): 7 to 42 s each on 4 vCPUs (AMD EPYC, Intel Xeon).", "CCSD(T) in a triple-zeta basis, and MP2 in a quadruple-zeta one, in the DFT code, 2 runs (4 to 5 atoms): 17 to 35 s each on 8 vCPUs (AMD EPYC).", "CCSD(T) in a triple-zeta basis, and MP2 in a quadruple-zeta one, in the DFT code (1 atoms): 2 s on 4 vCPUs (AMD EPYC).", "PBE0-D3(BJ) single points of the two unrelaxed fragments, in the DFT code (4 atoms): 8 s on 4 vCPUs (AMD EPYC)."]}